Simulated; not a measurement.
{"subject": "Diffusion of one Co adatom on Pt(111) under 1.5% of biaxial compression", "series": ["Adatoms on Pt(111) under 1.5% of biaxial compression, in which the adatom changes", "Co adatoms on Pt(111), under strain, in which the biaxial strain changes"], "substrate": "The cell has Pt₆₄ and one adatom, in 10.94 × 10.94 Å at 60°, and is 22.3 Å high. It was cut from the fcc crystal (a = 3.926 Å in r²SCAN+rVV10), with close-packed rows along x, and its lowest 32 atoms are held. The clean slab was relaxed in each semilocal method, also from one random shake, which found nothing lower by over 0.02 eV. No other reconstruction was tried, whatever the real face does.", "method": {"r²SCAN+rVV10": "Plane-wave PAW in the DFT code, with a cutoff of 570 eV (the middle of a smooth one), 3 × 3 k-points centred on Γ, Gaussian smearing of 0.15 eV extrapolated to zero, and a dipole correction. Spin is collinear, with a free moment. Each site and saddle is converged to 0.03 eV/Å on DFT's own forces, and each saddle's DFT curvature along its path is negative or nearly zero, unless a doubt says otherwise. Forces had an SCF tolerance of 1e-6 eV an atom, which is looser than the default. Each energy had the default, and the program's search for lower electronic states.", "PBEsol": "Converged in the same way at its own lattice constant (-0.2%), with a cutoff of 420 eV. Its points began at r²SCAN+rVV10's, and it had no search of its own for other sites or paths.", "RPBE": "Converged in the same way at its own lattice constant (+1.7%), with a cutoff of 420 eV. Its points began at r²SCAN+rVV10's, and it had no search of its own for other sites or paths.", "search": "The learned potential PET-OMat-S v1.0.0, corrected to this case's 31 r²SCAN+rVV10 points, proposed the structures. From 6 unlike places it found 2 sites and traced 1 path between sites, and 4 exchanges with one surface atom, of which DFT followed the lowest if it came within about 0.6 eV of the hops. Every energy here is DFT's, but which sites a saddle joins, and the stability of each point in other directions, rest on that corrected potential. An exchange that DFT didn't follow can still end far below the adatom's lowest site.", "left_out": "The energies have no zero-point or thermal part, and no spin–orbit coupling. The cell is neutral, and the surface has no defects but those named."}, "known_errors": ["No measurement on a strained, capped, alloyed or partly covered metal was compared. Against 87 measured barriers on flat faces, mostly of metals, r²SCAN+rVV10's median error is 26% (0.08 eV), more often too high than too low, which misses our mark of 20%. Between cases that share an adatom or a substrate and differ by over 0.1 eV, it has the right order in 169 of 186 pairs, with a mean error of 47% of the mean difference. The measurements have errors too, and those of different laboratories sometimes differ severalfold. On the 67 that all three have, the median errors are 25% in r²SCAN+rVV10, 26% in PBEsol and 19% in RPBE.", "Against 26 measured adsorption energies of metal atoms, nearly all on metals, r²SCAN+rVV10's median error is 26% (0.53 eV; always guessing the measured median gives 15%), and it binds too strongly in 21. That misses our mark of 10%.", "A harder search from other starts, begun on another potential, was made for 24 random cases of this sort. It changed none of 31 barriers by over 0.03 eV, and 2 more had a value in only one of the searches. Rearranged structures are only met by chance, and it met one over 0.1 eV below the usual search's lowest in 1 of those cases. In one its lowest site was 1.6 eV (20%) higher.", "In 15 random cases on flat metals, two more layers with a finer k-mesh and more vacuum changed barriers by a mean of 0.01 eV (2% of their mean size) and at most 0.03 eV, and adsorption energies by a mean of 0.04 eV (1% or less of their mean size) and at most 0.14 eV. In 1 case the larger cell gave no barrier. In one more the two cells' lowest sites were unlike structures, 2.8 eV apart.", "In 11 random cases on flat metals, a wider cell changed barriers by a mean of 0.01 eV (3% of their mean size) and at most 0.07 eV, and adsorption energies by a mean of 0.04 eV (1% of their mean size) and at most 0.11 eV. In one more the two cells' lowest sites were unlike structures, 1.1 eV apart."], "meanings": "An adsorption energy is from the clean slab and the free atom, and is negative where the atom binds. A barrier for hopping is the highest saddle on the lowest route that was found from the adatom's lowest site to a copy of it, less that site's energy. A structure counts as rearranged, and not as a site, if an atom of the slab has left its place, or if the adatom lies over 2 Å below where it would touch the slab from above (by covalent radii).", "doubts": ["Some of these results are doubtful; see the notes after them."], "energies_eV": {"barrier for hopping, in the easiest direction": {"r²SCAN+rVV10": 0.182, "PBEsol": 0.223, "RPBE": 0.17}, "adsorption energy": {"r²SCAN+rVV10": -4.093, "PBEsol": -4.387, "RPBE": -3.333}}, "agreement_between_methods": ["The barrier for hopping spans 0.053 eV among these 3 methods, or 28% of their mean size.", "The adsorption energy spans 1.054 eV among these 3 methods, or 27% of their mean size.", "They agree on the sign of each energy that more than one of them gives."], "rates_per_second": {"about": "At 25, 100, 250 and 400 °C, for crossing one copy of that saddle from the site that its barrier counts from, by transition-state theory with no tunnelling or recrossing. Every method takes r²SCAN+rVV10's prefactors, which treat the adatom alone, on a held slab, as a quantum harmonic oscillator. The prefactors haven't been checked against measurements, and an error of 0.1 eV in a barrier changes a rate 49-fold at 25 °C and 5.6-fold at 400 °C.", "hopping, in the easiest direction": {"prefactor": "2.1e12, 2.1e12, 2.1e12, 2.1e12 (from vibrations of 2.8, 3.4 and 6.8 THz at the site, and 4.7 and 6.8 THz across the saddle)", "note": "The barrier is under 3 kT from 400 °C in RPBE. The motion is then no longer by separate hops, and the rate is only a scale.", "r²SCAN+rVV10": "1.8e9, 7.4e9, 3.7e10, 9.2e10", "PBEsol": "3.6e8, 2.1e9, 1.5e10, 4.5e10", "RPBE": "2.8e9, 1.1e10, 4.9e10, 1.1e11", "fastest_over_slowest": "7.9, 5.2, 3.2, 2.5"}}, "routes_in_r²SCAN+rVV10": {"barrier for hopping, in the easiest direction": "Routes of this height span the whole plane. On the corrected potential one of them has 2 moves, of 1.6 and 1.6 Å, and advances by (-2.7, 0.0) Å."}, "sites_and_saddles_in_r²SCAN+rVV10": {"lowest site": {"place": "an fcc hollow (above no atom of the second layer)", "nearest_neighbours_A": "2 Pt at 2.42, 1 Pt at 2.46", "height_over_the_clean_slab's_outermost_atom_A": 1.88, "most_displaced_atom_of_the_slab": "Pt, by 0.09 Å", "adatom's_Bader_charge_e": 0.66, "adatom's_Hirshfeld_moment_muB": 2.45, "cell's_moment_muB": 3.39, "change_in_the_work_function_eV": -0.81, "atoms_around_the_adatom_A": "Co 0.00 0.00 0.00; Pt -0.03 1.61 -1.81; Pt 1.38 -0.83 -1.81; Pt -1.45 -0.84 -1.81; Pt 2.71 1.57 -1.87; Pt -2.77 1.57 -1.87; Pt -0.03 -3.19 -1.87"}, "saddle of the hop": {"energy_over_the_lowest_site_eV": 0.182, "place": "a bridge", "nearest_neighbours_A": "2 Pt at 2.37", "height_over_the_clean_slab's_outermost_atom_A": 1.85, "most_displaced_atom_of_the_slab": "Pt, by 0.10 Å", "adatom's_Bader_charge_e": 0.65, "adatom's_Hirshfeld_moment_muB": 2.44, "cell's_moment_muB": 3.33, "change_in_the_work_function_eV": -0.77, "adatom's_rough_share_of_the_motion_along_the_path": 0.92, "atoms_around_the_adatom_A": "Co 0.00 0.00 0.00; Pt 0.71 1.28 -1.87; Pt -0.75 -1.26 -1.87; Pt 2.02 -1.17 -1.76; Pt -2.05 1.18 -1.76; Pt 3.43 1.20 -1.86; Pt 0.68 -3.57 -1.86; Pt -0.71 3.59 -1.85; Pt -3.46 -1.18 -1.85"}, "other site 1": {"energy_over_the_lowest_site_eV": 0.002, "place": "an hcp hollow (above an atom of the second layer)", "nearest_neighbours_A": "2 Pt at 2.43, 1 Pt at 2.46", "height_over_the_clean_slab's_outermost_atom_A": 1.87, "most_displaced_atom_of_the_slab": "Pt, by 0.08 Å", "adatom's_Bader_charge_e": 0.67, "adatom's_Hirshfeld_moment_muB": 2.48, "cell's_moment_muB": 3.65, "change_in_the_work_function_eV": -0.81, "atoms_around_the_adatom_A": "Co 0.00 0.00 0.00; Pt -0.03 -1.61 -1.81; Pt 1.38 0.83 -1.81; Pt -1.44 0.83 -1.81; Pt 2.72 -1.57 -1.86; Pt -2.77 -1.57 -1.86; Pt -0.03 3.19 -1.86; Pt -0.03 0.02 -4.16"}}, "clean_surface": {"work_function_eV": {"r²SCAN+rVV10": 5.85, "PBEsol": 5.82, "RPBE": 5.57}, "top_layer's_d_band_centre_from_the_Fermi_level_eV": {"r²SCAN+rVV10": {"Pt": -2.41}}}, "free_atom": {"moment_muB": {"r²SCAN+rVV10": 3.0, "PBEsol": 3.0, "RPBE": 3.0}}, "notes_on_the_results": {"doubts": ["For the clean slab, the program warned in r²SCAN+rVV10 that it couldn't rule out a lower magnetic state."]}, "run_times": ["r²SCAN+rVV10 relaxation of a bulk metal in the DFT code (1 atoms): 10 s on 8 vCPUs (AMD EPYC).", "r²SCAN+rVV10 relaxation of a clean slab (64 atoms): 1,061 s on 16 vCPUs (AMD EPYC).", "search for sites and paths on the learned potential PET-OMat-S v1.0.0 (65 atoms): 671 s on 8 vCPUs (AMD EPYC).", "r²SCAN+rVV10 single points that steer the search in the DFT code, 6 runs (65 atoms): 15 to 45 s each on one H100.", "search for sites and paths on the learned potential PET-OMat-S v1.0.0, corrected to the DFT points so far, 2 runs (65 atoms): 70 to 160 s each on 8 vCPUs (AMD EPYC, Intel Xeon).", "r²SCAN+rVV10 points that settle a minimum, and its search for lower states, in the DFT code, 2 runs (65 atoms): 96 to 262 s each on one H100.", "r²SCAN+rVV10 points that settle a saddle, and its search for lower states, in the DFT code (65 atoms): 82 s on one H100.", "r²SCAN+rVV10 single point of a clean slab, with the search for lower states, in the DFT code (64 atoms): 2,385 s on 16 vCPUs (Intel Xeon 6975P-C).", "r²SCAN+rVV10 states of a free atom in the DFT code (1 atoms): 275 s on 8 vCPUs (AMD EPYC).", "r²SCAN+rVV10 single points for the adatom's vibrations in the DFT code, 2 runs (65 atoms): 68 to 70 s each on one H100.", "PBEsol relaxation of a bulk metal in the DFT code (1 atoms): 7 s on 8 vCPUs (AMD EPYC).", "PBEsol relaxation of a clean slab, 2 runs (64 atoms): 53 to 374 s each on 16 vCPUs (AMD EPYC).", "PBEsol single point of a clean slab, with the search for lower states, in the DFT code (64 atoms): 192 s on 16 vCPUs (AMD EPYC).", "PBEsol states of a free atom in the DFT code (1 atoms): 26 s on 8 vCPUs (AMD EPYC).", "PBEsol points that settle a saddle, and its search for lower states, in the DFT code (65 atoms): 38 s on one H100.", "PBEsol points that settle a minimum, and its search for lower states, in the DFT code, 2 runs (65 atoms): 32 to 39 s each on one H100.", "RPBE relaxation of a bulk metal in the DFT code (1 atoms): 8 s on 8 vCPUs (AMD EPYC).", "RPBE relaxation of a clean slab, 2 runs (64 atoms): 25 to 368 s each on 16 vCPUs (AMD EPYC, Intel Xeon).", "RPBE single point of a clean slab, with the search for lower states, in the DFT code (64 atoms): 284 s on 16 vCPUs (Intel Xeon).", "RPBE states of a free atom in the DFT code (1 atoms): 30 s on 8 vCPUs (AMD EPYC).", "RPBE points that settle a saddle, and its search for lower states, in the DFT code (65 atoms): 38 s on one H100.", "RPBE points that settle a minimum, and its search for lower states, in the DFT code, 2 runs (65 atoms): 57 to 58 s each on one H100."]}